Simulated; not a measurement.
{"formula": "Ta3Ru", "space_group": "Immm", "property": "relaxed structure and formation energy", "method": {"name": "r²SCAN", "program": "dft", "known_error": "On alloys and other crystals with few anions or none in our tests, it missed measured formation enthalpies by 0.05 eV per atom and volumes by 1.5% on average. Its competing phases and elements may have used any of our builds. Put on one zero, their energies agreed within 0.13 meV per atom in nine of ten, but about one magnetic run in fifty ended in another state."}, "notes": ["A learned potential took the relaxation's first steps, and DFT finished it. No distortion of lower symmetry was looked for, except any that an order of spins or orbitals brings, so the crystal may be unstable against one.", "The values with spin–orbit coupling rest on a further run, with no atom moved. All the others leave it out.", "The hull is built from a list of measured and predicted phases of these elements, in the same method. Most of those were relaxed by a learned potential and then loosely by DFT, which in a few left the potential's cell as it was.", "In our tests the cohesive energies of 22 transition metals missed by 0.4 eV per atom on average, and a compound carries its elements' errors in proportion.", "The states at the Fermi level are averaged over about 0.1 eV.", "A label such as Ta1 counts that element's sites, in the structure's order.", "The formation energy is relative to bcc Ta and hcp Ru."], "values": {"formation_energy_eV_per_atom": -0.285, "energy_above_hull_meV_per_atom": 29, "cohesive_energy_eV_per_atom": 7.83, "band_gap_eV": 0.0, "states_at_fermi_level_per_eV_per_atom": 0.46, "unenhanced_sommerfeld_coefficient_mJ_per_K2_per_mol_of_atoms": 1.09, "density_g_per_cm3": 15.94, "volume_Å3_per_atom": 16.76, "magnetic_order": "none", "formation_energy_with_spin_orbit_eV_per_atom": -0.294, "band_gap_with_spin_orbit_eV": 0.0, "states_at_fermi_level_with_spin_orbit_per_eV_per_atom": 0.45, "dimensions_of_bonding": 3, "is_polar": false, "nearest_neighbours_Å": {"Ta–Ru": 2.77}, "neighbours": {"Ta1": "4 Ru at 2.78 Å and 10 Ta (4 at 2.85 and 6 at 3.20 Å)", "Ta2": "4 Ru (2 at 2.77 and 2 at 3.28 Å) and 10 Ta (4 at 2.78, 2 at 2.85 and 4 at 3.20 Å)", "Ru": "12 Ta (4 at 2.77, 4 at 2.78 and 4 at 3.28 Å) and 2 Ru at 3.20 Å"}, "lowest_mixture_of_other_formulas": [{"formula": "Ta4Ru", "space_group": "I4/m", "share_of_atoms": 0.625, "formation_energy_eV_per_atom": -0.255, "structure_is_from": "Alexandria"}, {"formula": "Ta2Ru", "space_group": "I4/mmm", "share_of_atoms": 0.375, "formation_energy_eV_per_atom": -0.337, "structure_is_from": "Alexandria"}], "energy_above_that_mixture_meV_per_atom": 1}, "structure": {"cell": {"a": 3.197, "b": 4.536, "c": 9.246}, "sites": [["Ta", "2a", 0, 0, 0], ["Ta", "4j", 0.5, 0, 0.2556], ["Ru", "2c", 0.5, 0.5, 0]], "relaxed_in": "r²SCAN", "before_relaxation": {"source": "a calculated one from the Alexandria database", "space_group": "Immm", "cell": {"a": 3.213, "b": 4.57, "c": 9.269}, "sites": [["Ta", "2a", 0, 0, 0], ["Ta", "4j", 0.5, 0, 0.2552], ["Ru", "2c", 0.5, 0.5, 0]]}}, "notes_on_the_results": {"notes": ["The crystal lies 29 meV per atom above another structure of this formula, one from Alexandria in space group P4/mmm. That structure has a formation energy of −0.313 eV per atom and 16.8 Å³ per atom, and is listed with 4 atoms in its primitive cell. On its own mesh of k-points, that structure's gap is zero in r²SCAN.", "No lower state came from starting with parallel spins."]}, "run_times": {"relaxation_and_ground_state": ["The learned potential PET-MAD, first guess at the structure, which DFT may not use (4 atoms): 15 s on 4 vCPUs (AMD EPYC).", "r²SCAN single point, 4 runs (4 atoms): from 8 s (480 k-points, light settings) to 13 s (480 k-points, spin-polarised, light settings) on 4 vCPUs (Intel Xeon), summing to 43 s.", "r²SCAN relaxation (4 atoms, 540 k-points, 7 steps): 13 s on 4 vCPUs (Intel Xeon).", "r²SCAN relaxation (4 atoms, 3,456 k-points, 6 steps): 32 s on 16 vCPUs (Intel Xeon).", "r²SCAN single point with band energies (4 atoms, 648 k-points, bands at 478 k-points): 22 s on 4 vCPUs (Intel Xeon).", "r²SCAN single point with density of states (4 atoms, 3,087 k-points): 14 s on 16 vCPUs (Intel Xeon).", "r²SCAN+SOC single point with density of states (4 atoms, 3,087 k-points): 46 s on 16 vCPUs (Intel Xeon).", "Together these used 31 vCPU-minutes."]}}